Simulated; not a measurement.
{"property": "capture of carriers at a defect's level", "host": "Hf₀.₅Zr₀.₅O₂ in hafnia's polar orthorhombic form, with Hf and Zr in alternate (001) planes", "formula": "HfZrO4", "space_group": "Pc", "defect": "W on a site of Hf next to an interstitial H", "symbol": "W_Hf–H_i", "level": "(-1/-2)", "method": "Every value is calculated by DFT, and not measured, in our plane-wave PAW DFT code. Each is under its method's name: the screened hybrid HSE06; DD-r²SCAN, which is r²SCAN with a share of 1/ε∞ = 0.205 of unscreened exact exchange; the middle-range hybrid HISS; or plain r²SCAN, whose gap is too narrow. The cell has 144 sites, on r²SCAN's lattice, with one mean-value k-point and smooth cutoffs centred on 510 eV (HSE06 and HISS) and 540 eV (DD-r²SCAN and r²SCAN). Each charge's start came from a search of many sites, shapes and spins in r²SCAN and HSE06, on an earlier build. HSE06 relaxed those starts. To find two states that a downhill path joins, one charge's structure is then given the other charge and relaxed. Each method relaxed both states at those spins, and followed each along the line through the minima, with closed shells kept unpolarised. Lower electronic states were searched for at both minima's structures, and not at the other points. The points take a looser SCF tolerance than the default, which moved a test's energy by under 0.2 meV. Where the carrier leaves its orbital on the defect, the difference of the two curves is extended as a straight line. Levels have Kumagai and Oba's correction (Phys. Rev. B 89, 195205), and count from that method's own band edges. The ions beyond the cell are added, as a second vibration that a point charge displaces, to the relaxation energies, Huang–Rhys factors, light, barriers and cross-sections. Cross-sections follow Alkauskas, Yan and Van de Walle (Phys. Rev. B 90, 075202), on each method's anharmonic curves. All take HSE06's electron–phonon coupling with the bands within 26 meV of the edge, uncorrected for the cell's charge, and a point charge's Sommerfeld factor at HSE06's harmonic mean mass. That analysis is by our own code. There is no spin–orbit coupling, dispersion term, vibrational entropy or narrowing of the gap by vibrations.", "lab_check": {"result": "This kind missed most of the marks that were set before it was compared with measurements. Only its levels passed. The figures are HSE06's, mostly for Si, Ge and GaN, and no gate oxide or silicon nitride was checked.", "levels": "Passed in HSE06 and DD-r²SCAN, and missed in the other two. 55 of 57 were found, and missed by 0.13 eV on average (10% of the gap), and by up to 0.67. DD-r²SCAN's missed by 0.13, HISS's by 0.18 and r²SCAN's by 0.28. Differences within a host missed by 0.14 eV, which is 90% of their mean size, though those over 0.2 eV had the right sign in 93% of pairs. The only three in oxides (Ga₂O₃ and ZnO) were all about 0.4 eV too shallow (34 to 71% of their depth). HSE06's gaps of GaN and AlN are 8% too narrow, and the other hybrids' 5 to 16% too wide. Oxides' gaps may be further off.", "relaxation_energies": "Missed. 20 were too large by 0.17 eV on average (53% of the measured mean), as an offset and not a factor, and the other hybrids' were larger still. In GaN about 0.07 eV of that comes from how the measured ones are defined. Changes within a host were good to 28%, and those over 0.1 eV had the right sign in 96% of pairs. Ten phonon energies were 37% too low, largely as they leave out the ions beyond the cell.", "light": "Missed. All 16 energies were too low, by 0.45 eV on average (17%; DD-r²SCAN's missed by 12% and HISS's by 11%) and by up to 1.3 in ZnO, though changes over 0.2 eV within a host all had the right sign. Ten widths in GaN were within 11% on average, but their order was unreliable.", "cross_sections": "Missed badly. 30 of 44 got a value. The 16 that release under three times their relaxation energy were off by a median factor of 10, and by up to 10⁵. The other 14 were off by a median factor of about 6,000, and by up to 10¹⁰ or more, nearly all too low, as were all 7 at attractive centres.", "barriers": "Missed. The cross-sections' own had a value for only 11, which missed by 0.02 eV on average, or as much as their size. Of the 16 classical barriers on the curves, 8 were under 0.1 eV, and the rest were 0.12 to 2.3 eV. So a high barrier or a small cross-section here doesn't show that the real capture is slow."}, "known_error": "A random sample, of 69 levels of 25 defects, was repeated in HSE06 in a cell about twice as large, at one k-point. In gaps over 2 eV the levels moved by 0.3% of the gap on average, the relaxation energies by 1.5% of their mean and the barriers by 5% of theirs. In narrower gaps those were 1.3%, 7% and 27%, the last mostly in a few cases. Cross-sections typically moved under twofold, but at worst by over 10⁵ (in Ge). By the later, fuller set of those repeats, about one in nine distances between the minima, and one in seven Huang–Rhys factors, moved by 10% or more. Searching 26 crossings in all coordinates changed their barriers by about 20% of their mean, and lowered 5 by over 0.1 eV. In a small cell, VASP's HSE06 repeated 172 sums of the two relaxation energies to 0.3% of their mean in the wider gaps, and to 0.5% in the narrower. In one more it ended in another electronic state, and was 55% higher. A barrier that rests on an extended curve is rough. Searching 61 defects again, with three times the random moves, found a lower state at 7 of their 183 stable charges (4%).", "definitions": "Q is the mass-weighted distance along the straight line from the higher charge's minimum (x = 0) to the lower's (x = 1). A charge's relaxation energy is its energy at the other's structure above its own minimum. Its phonon energy is from the cell's curvature along Q about that minimum, and its Huang–Rhys factor counts the phonons in its relaxation. A barrier on the curves is the least classical energy at which the two states meet, with the carrier at its band's edge. Tunnelling or a crossing off the line can make a real activation energy far lower, and a repulsive centre's field adds to it. Marcus's is (released − λ)²/4λ, for the mean relaxation energy λ, where the two are within twofold. A capture is inverted if it releases more than the final charge's relaxation energy. Light's energies are vertical ones, between the level and that band's edge. They're given where they lie in the gap and both charges keep the carrier on the defect, and don't show that it glows. A width is at half height, for a Gaussian. It takes one vibration along the line for all those in the cell, and so is narrower than they would give wherever soft and stiff ones both take part. A cross-section is for direct capture by many phonons alone, into one final structure, and is the coefficient over √(3kT/m), with the density-of-states mass. It leaves out capture through excited or hydrogen-like states, other vibrations, Auger capture and light, so a real one can be far larger. The carrier is taken to be in its band, though many oxides trap holes by themselves. A host's atom between the sites, with an empty site beside it, has sometimes just swung aside by about 1 Å, with its bonds whole. A small v is a vacancy.", "notes_with_values_in_HSE06_unless_they_name_another_method": ["In this host HSE06 traps a hole with no defect, about 0.35 eV from its band's edge. So a defect binds one only by as much as its level is deeper than that.", "Some of these results are doubtful; see the notes after them."], "band_gap_eV": {"HSE06": 5.62, "DD-r²SCAN": 6.33, "HISS": 6.49, "r²SCAN": 4.47}, "level_above_valence_band_eV": {"HSE06": 4.75, "DD-r²SCAN": 5.22, "HISS": 5.54, "r²SCAN": 3.93}, "distance_between_the_minima_u½Å": {"HSE06": 5.09, "DD-r²SCAN": 5.04, "HISS": 4.94, "r²SCAN": 4.92}, "longest_move_of_an_atom_Å": {"HSE06": 0.26, "DD-r²SCAN": 0.25, "HISS": 0.25, "r²SCAN": 0.23}, "part_of_each_relaxation_energy_from_ions_beyond_the_cell_eV": 0.29, "states": [{"charge": -1, "net_spin_μB": 2, "structure_in_HSE06": "One W lies 0.45 Å from a 7-fold site of Hf, with 1 H at 1.71 Å and 6 O at 2.05 to 2.20 Å. One H lies between the sites, with 1 W at 1.71 Å, 5 O at 2.02 to 2.36 Å and 1 Zr at 2.03 Å. Those two atoms are 1.71 Å apart. Of the host's other atoms, these have drawn together: O–Zr from 3.23 to 2.56 Å.", "relaxation_energy_eV": {"HSE06": 1.25, "DD-r²SCAN": 1.28, "HISS": 1.34, "r²SCAN": 1.14}, "phonon_energy_meV": {"HSE06": 19, "DD-r²SCAN": 19, "HISS": 20, "r²SCAN": 18}, "Huang_Rhys_factor": {"HSE06": 55.0, "DD-r²SCAN": 56.0, "HISS": 56.0, "r²SCAN": 52.0}}, {"charge": -2, "net_spin_μB": 1, "structure_in_HSE06": "One W lies 0.66 Å from a 7-fold site of Hf, with 1 H at 1.71 Å and 6 O at 2.07 to 2.51 Å. One H lies between the sites, with 1 W at 1.71 Å, 1 Zr at 2.13 Å, 5 O at 2.15 to 2.53 Å and 1 Hf at 2.27 Å. Those two atoms are 1.71 Å apart. Of the host's other atoms, these have drawn together: O–Zr from 3.23 to 2.41 Å.", "relaxation_is_a_rough_one_from_an_extended_curve_in": "r²SCAN", "relaxation_energy_eV": {"HSE06": 1.1, "DD-r²SCAN": 1.13, "HISS": 1.16, "r²SCAN": 1.02}, "phonon_energy_meV": {"HSE06": 19, "DD-r²SCAN": 20, "HISS": 20, "r²SCAN": 19}, "Huang_Rhys_factor": {"HSE06": 45.0, "DD-r²SCAN": 46.0, "HISS": 47.0, "r²SCAN": 42.0}}], "electron_capture": {"reaction": "W_Hf–H_i(-1) + e⁻ → W_Hf–H_i(-2)", "centre": "repulsive", "energy_released_eV": {"HSE06": 0.87, "DD-r²SCAN": 1.11, "HISS": 0.95, "r²SCAN": 0.54}, "barrier_on_the_curves_eV": {"HSE06": 0.02, "DD-r²SCAN": 0.0, "HISS": 0.01, "r²SCAN": 0.07}, "Marcus's_barrier_eV": {"HSE06": 0.02, "DD-r²SCAN": 0.0, "HISS": 0.02, "r²SCAN": 0.07}, "absorbed_light_that_frees_the_carrier_eV": {"HSE06": 2.12, "DD-r²SCAN": 2.39, "HISS": 2.29, "r²SCAN": 1.68}, "direct_multiphonon_cross_section_at_300_K_cm²": {"HSE06": 1.9e-16, "DD-r²SCAN": 3.3e-16, "HISS": 1.9e-16, "r²SCAN": 2.2e-17}, "its_range_among_the_hybrids_in_decades": 0.2, "in_HSE06": {"coupling_eV_per_u½Å": 0.017, "coupling_taken_at": "W_Hf–H_i(-2)", "Sommerfeld_factor_at_300_K": 0.015, "coefficient_at_300_K_cm³_per_s": 1.6e-09, "cross_section_cm²": {"150 K": 5.8e-17, "450 K": 3e-16}, "its_activation_energy_near_300_K_eV": 0.03}}, "hole_capture": {"reaction": "W_Hf–H_i(-2) + h⁺ → W_Hf–H_i(-1)", "centre": "attractive", "energy_released_eV": {"HSE06": 4.75, "DD-r²SCAN": 5.22, "HISS": 5.54, "r²SCAN": 3.93}, "barrier_on_the_curves_eV": {"HSE06": "over 2.5", "DD-r²SCAN": "over 2.5", "HISS": "over 2.5"}, "Marcus's_barrier_eV": {"HSE06": "over 2.5", "DD-r²SCAN": "over 2.5", "HISS": "over 2.5", "r²SCAN": 1.87}, "emitted_light_eV": {"HSE06": 3.5, "DD-r²SCAN": 3.94, "HISS": 4.21, "r²SCAN": 2.78}, "its_width_at_0_K_eV": {"HSE06": 0.47, "DD-r²SCAN": 0.48, "HISS": 0.49, "r²SCAN": 0.46}, "doubts_on_the_cross_section": "In HSE06 the capture releases over three times its relaxation energy, where one vibration gives far too little, and other routes usually take over. The coupling along the line is very weak, as it is where symmetry forbids it, so other vibrations, or a band just past the edge, may carry the capture. An attractive centre often captures much faster through its hydrogen-like states.", "direct_multiphonon_cross_section_at_300_K_cm²": {"HSE06": "under 1e-24", "DD-r²SCAN": "under 1e-24", "HISS": "under 1e-24", "r²SCAN": "under 1e-24"}, "in_HSE06": {"coupling_eV_per_u½Å": 0.0022, "coupling_taken_at": "W_Hf–H_i(-1)", "Sommerfeld_factor_at_300_K": 18.0}}, "agreement_between_methods": {"the_level_lies": {"in the gap's upper half": "HSE06, DD-r²SCAN, HISS and r²SCAN"}, "the_lower_barrier_on_the_curves_is": {"the electron's": "HSE06, DD-r²SCAN, HISS and r²SCAN"}, "the_electron's_capture_is": {"not inverted": "HSE06, DD-r²SCAN, HISS and r²SCAN"}, "the_hole's_capture_is": {"inverted": "HSE06, DD-r²SCAN, HISS and r²SCAN"}, "range_of_λ_among_the_hybrids_as_percent_of_its_mean": 6}, "atoms_in_HSE06": {"orbital_that_takes_the_carrier": "By Löwdin's projections at x = 0.5 and one k-point, which can make like atoms differ, it has 70% on W1 (mostly d) and 8% on Hf1 (mostly d), and 1% on the half of the atoms that is furthest from the defect.", "bonds_and_near_distances_that_change_most_Å_from_-1_to_-2": ["Hf1–H1 2.605 → 2.271", "O6–W1 2.196 → 2.509", "Hf1–O10 2.104 → 2.269", "O1–Zr2 2.557 → 2.412", "Zr3–O6 2.323 → 2.216", "Zr1–H1 2.026 → 2.131"], "columns": "atom | place at x = 0, in Å from the defect's middle | move to x = 1, in Å | moments at x = 0 and 1, in μB | Bader charges likewise", "nearest_atoms": ["H1 | 0.83 0.08 0.17 | 0.18 0.11 -0.07 | 0.01 0.01 | -0.39 -0.45", "W1 | -0.83 -0.08 -0.17 | 0.16 0.20 0.00 | 1.52 0.71 | 2.31 1.90", "O1 | 0.36 1.12 -1.48 | -0.01 0.04 -0.20 | 0.04 0.01 | -1.34 -1.32", "Zr1 | 1.09 -0.18 2.17 | 0.01 -0.01 0.03 | 0.02 0.04 | 2.69 2.68", "O2 | -0.77 0.78 1.69 | -0.03 -0.08 0.12 | 0.08 0.03 | -1.31 -1.32", "O3 | -0.01 -1.69 0.93 | 0.01 0.10 -0.03 | 0.02 0.01 | -1.34 -1.34", "O4 | -2.06 1.42 -0.99 | 0.02 0.03 -0.01 | 0.05 0.05 | -1.34 -1.34", "O5 | -0.16 -1.47 -1.66 | 0.02 0.03 -0.02 | 0.07 0.03 | -1.37 -1.38", "O6 | -2.50 -1.12 0.80 | -0.09 -0.01 0.04 | 0.02 0.01 | -1.36 -1.35", "O7 | 1.93 1.57 1.46 | -0.03 0.03 0.15 | 0.00 0.00 | -1.37 -1.37", "O8 | 2.68 -1.20 0.88 | 0.01 0.00 0.00 | 0.00 0.00 | -1.39 -1.39", "Hf1 | 1.42 2.55 -0.39 | -0.12 -0.15 0.09 | 0.02 0.00 | 2.77 2.66", "Hf2 | 1.43 -2.52 -0.40 | -0.02 0.04 -0.01 | 0.01 0.01 | 2.77 2.76", "O9 | 2.45 -1.14 -1.66 | 0.02 0.00 -0.02 | 0.00 0.00 | -1.40 -1.40", "Zr2 | -1.45 2.38 -2.79 | 0.03 -0.01 -0.01 | 0.01 0.01 | 2.74 2.74", "Zr3 | -4.15 -0.17 2.14 | 0.01 -0.02 -0.02 | 0.01 0.00 | 2.73 2.72", "O10 | 2.46 3.87 -1.66 | -0.02 -0.04 0.01 | 0.00 0.00 | -1.39 -1.40"]}, "curves_in_HSE06": {"columns": "x | Q in u½Å | the cell's energy in eV above its own minimum, of W_Hf–H_i(-1) | of W_Hf–H_i(-2). Brackets mark a point that the curve leaves out, as one charge's electrons are changing their state there or before it, and a dash one that wasn't obtained.", "points": ["-1.28 | -6.50 | 2.635 | –", "-0.99 | -5.02 | 1.434 | –", "-0.69 | -3.51 | 0.637 | –", "-0.38 | -1.92 | 0.171 | (1.156)", "0.00 | 0.00 | 0.000 | 0.810", "0.25 | 1.27 | 0.064 | 0.497", "0.50 | 2.55 | 0.244 | 0.242", "0.75 | 3.82 | 0.539 | 0.066", "1.00 | 5.09 | 0.963 | 0.000", "1.37 | 6.99 | 1.891 | 0.185", "1.66 | 8.43 | 2.906 | 0.637", "1.93 | 9.85 | 4.236 | 1.438", "2.20 | 11.23 | 5.895 | 2.643"]}, "host_crystal": {"primitive_cell_Å": ["0.0000 5.0511 0.0000", "-0.0077 0.0000 5.0781", "5.2654 0.0000 -0.0080"], "supercell_matrix": [[-2, 1, -1], [1, -2, -1], [-1, -2, 1]], "nearest_image_Å": 12.5, "means_over_directions_in_r²SCAN": {"optical_permittivity": 4.88, "static_permittivity": 23.6, "mean_longitudinal_optical_phonon_meV": 83}, "masses_of_one_band_and_valley_in_HSE06": {"electron": {"density_of_states": 1.8, "harmonic_mean": 1.8}, "hole": {"density_of_states": 2.5, "harmonic_mean": 1.7}}}, "notes_on_the_results": {"notes_with_values_in_HSE06_unless_they_name_another_method": ["This W_Hf–H_i(-2) lies 0.13 eV above the lowest that was found at that charge, and so is metastable. The level between the two charges' lowest states is at 4.62 eV from the valence band's edge."]}, "run_times": ["HSE06 relaxation and search for lower electronic states in our DFT code, 4 runs (145 atoms): 31 to 53 s each on one H100.", "HSE06 in our DFT code: both charges' relaxations, the points of both curves, and the searches for lower electronic states (145 atoms): 403 s on one H100.", "HSE06 relaxation of the perfect supercell, and band edges in the primitive cell, in our DFT code (144 atoms): 24 s on one H200.", "HSE06 electron–phonon couplings with the band edges in our DFT code (145 atoms): 202 s on one H100.", "DD-r²SCAN in our DFT code: both charges' relaxations, the points of both curves, and the searches for lower electronic states (145 atoms): 373 s on one H100.", "DD-r²SCAN relaxation of the perfect supercell, and band edges in the primitive cell, in our DFT code (144 atoms): 24 s on one H200.", "HISS in our DFT code: both charges' relaxations, the points of both curves, and the searches for lower electronic states (145 atoms): 484 s on one H100.", "HISS relaxation of the perfect supercell, and band edges in the primitive cell, in our DFT code (144 atoms): 34 s on one H200.", "r²SCAN in our DFT code: both charges' relaxations, the points of both curves, and the searches for lower electronic states (145 atoms): 1,200 s on 32 vCPUs (Intel Xeon 6975P-C).", "r²SCAN relaxation of the perfect supercell, and band edges in the primitive cell, in our DFT code (144 atoms): 17 s on 32 vCPUs (AMD EPYC)."]}